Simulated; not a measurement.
{"formula": "ZnPtTaO6", "space_group": "P4_2nm", "property": "magnetic ground state among collinear orders", "method": {"name": "r²SCAN", "program": "dft", "known_error": "On oxides and halides that come out as metals without a U in our tests, it told rightly whether a magnet has a net moment or is an antiferromagnet in 25 of 44, and gave moments to 32 of 38 that have no magnetic order. Its competing phases and elements may have used any of our builds. Put on one zero, their energies agreed within 0.13 meV per atom in nine of ten, but about one magnetic run in fifty ended in another state."}, "notes": ["The moments are spins alone, and a site's is that within a sphere whose radius is about 0.4 of its atom's shortest bond.", "A label such as O1 counts that element's sites, in the structure's order.", "The values with spin–orbit coupling rest on a further run, with no atom moved and the spins started along c. All the others leave it out.", "Without a U, r²SCAN can turn an insulating oxide or halide with moments into a metal.", "r²SCAN can give a metal moments that are too large, or that the real one lacks, and can choose the wrong order."], "caution": "Some of these results are doubtful; see the notes after them.", "structure": {"cell": {"a": 4.664, "c": 9.258}, "sites": [["Zn", "2a", 0, 0, 0], ["Pt", "2a", 0, 0, 0.3328], ["Ta", "2a", 0, 0, 0.6691], ["O", "4c", 0.1889, 0.1889, 0.5008], ["O", "4c", 0.1982, 0.1982, 0.1735], ["O", "4c", 0.205, 0.205, 0.8243]], "relaxed_in": "r²SCAN", "starting_structure": "a calculated one from the Alexandria database"}, "values": {"magnetic_order": "ferromagnetic", "kind_of_order_is_decided_in_this_method": true, "net_moment_μB_per_formula_unit": 1.0, "magnetisation_T": 0.12, "site_moments_μB": {"Pt": 0.28, "O1": 0.08, "O2": 0.11, "O3": 0.11}, "spin_polarisation_at_fermi_level_percent": -71, "with_spin_orbit": {"sizes_of_spin_moments_μB": {"Pt": 0.15}, "net_spin_moment_μB_per_formula_unit": 0.52}, "without_it_on_the_same_k_points": {"sizes_of_spin_moments_μB": {"Pt": 0.28}, "net_spin_moment_μB_per_formula_unit": 1.0}, "list_of_orders": [{"order": "parallel spins", "energy_meV_per_magnetic_atom": 0}, {"order": "spins opposed in none of the Pt–Pt pairs at 4.66 Å and half at 5.68 Å", "energy_meV_per_magnetic_atom": 9.0}, {"order": "spins opposed in none of the Pt–Pt pairs at 4.66 Å and all at 5.68 Å", "energy_meV_per_magnetic_atom": 14.1}, {"order": "spins opposed in all of the Pt–Pt pairs at 4.66 Å and half at 5.68 Å (0.2 μB on Pt)", "energy_meV_per_magnetic_atom": 16.5}]}, "ground_state": {"method": "r²SCAN", "program": "dft", "energy_above_hull_meV_per_atom": 91}, "notes_on_the_results": {"notes": ["By their coarse meshes of k-points, the list's energies can be several meV off.", "The polarisation is averaged over about 0.1 eV, and is negative since it favours the minority spin.", "This is the lowest state found from eight collinear starts. The list's distances and energies, per Pt, are from rougher runs with fewer k-points, on the structure relaxed from parallel spins. With the two compared states relaxed and with the full k-points, the best other state of short period (spins opposed in none of the pairs at 4.66 Å and all at 5.68 Å) lies 12.3 meV per Pt higher. An order that turns over less often, as with two layers up and two down, or unevenly, as with one spin in four, lies closer to parallel spins, at +7.6 meV per Pt with the full k-points, but isn't counted as the best other state. The list leaves out the state without moments, which lies at +21.", "The majority spin has a gap of 1.96 eV, with the Fermi level within 0.05 eV of its lower edge.", "Spin–orbit coupling takes the ground state's density of states at the Fermi level from 0.30 to 0.55 per eV per atom. So large a change may come from a sharp peak, and is then unreliable."]}}